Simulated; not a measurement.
{"formula": "GdScO2", "space_group": "R-3m", "property": "effective masses", "method": {"name": "r²SCAN without spin–orbit coupling or phonons, as the bare bands' conductivity masses, averaged over each edge's carriers at 300 K", "program": "The DFT code and BoltzTraP2 26.3.1", "known_error": "We have no test on magnets, whose masses depend strongly on the functional."}, "notes": ["A carrier's mass is the harmonic mean over directions.", "The distance to the next band is the least at one k-point, among the states within 0.1 eV of the edge.", "Spin–orbit coupling on its heavy atoms can change the masses markedly.", "The moments are held in their order, which a real crystal may have lost at 300 K. Another order, even of nearly the same energy, can halve or double a heavy mass.", "Values are capped at 50 mₑ. A heavier mass is only rough, and the interpolation's noise can make it far too light.", "The remaining notes are on the crystal's structure and ground state.", "r²SCAN can choose the wrong magnetic order, or give one to a crystal that really has none."], "caution": "The crystal's structure or ground state is in some doubt; see the notes after the results.", "structure": {"cell": {"a": 3.629, "c": 18.304}, "sites": [["Gd", "3a", 0, 0, 0], ["Sc", "3b", 0, 0, 0.5], ["O", "6c", 0, 0, 0.3902]], "relaxed_in": "r²SCAN", "starting_structure": "a calculated one from the Alexandria database"}, "values": {"electron_mass_mₑ": 1.2, "electron_masses_by_direction_mₑ": {"in the ab plane": 0.82, "along c": 32}, "electron_density_of_states_mass_mₑ": 6.0, "effective_density_of_conduction_states_at_300_K_per_cm3": 3.7e+20, "distance_to_the_next_conduction_band_of_its_spin_eV": 0.1, "hole_mass_mₑ": 1.3, "hole_masses_by_direction_mₑ": {"in the ab plane": 0.85, "along c": "over 50"}, "hole_density_of_states_mass_mₑ": 3.3, "effective_density_of_valence_states_at_300_K_per_cm3": 1.5e+20, "distance_to_the_next_valence_band_of_its_spin_eV": 0.37}, "ground_state": {"method": "r²SCAN", "program": "dft", "energy_above_hull_meV_per_atom": 101, "magnetic_order": "antiferromagnetic"}, "notes_on_the_results": {"notes": ["Holes: 0.85 mₑ in the ab plane and 86 along c, with a harmonic mean of 1.27. Their density-of-states mass, with all bands and valleys, is 3.35 mₑ. At the edge's own wavevector, the next band of its spin lies 0.42 eV lower. Among the states within 0.1 eV of the edge, that vertical distance falls to about 0.37 eV.", "The magnetic cell is twice as large as the crystal's primitive cell. That folds the bands, so the next band can be the same one, brought from another wavevector.", "The remaining notes are on the crystal's structure and ground state.", "In r²SCAN, a gap as narrow as this crystal's is often half the real one, or less."]}, "run_times": {"this_property": ["r²SCAN single point with band energies, 2 runs (8 atoms, 289 k-points, spin-polarised): 21 s (bands at 2 k-points) and 27 s (bands at 49 k-points) on 4 vCPUs (AMD EPYC).", "r²SCAN single point with band energies, 4 runs (8 atoms, 289 k-points, spin-polarised): from 20 s (bands at 252 k-points) to 25 s (bands at 320 k-points) on 16 vCPUs (AMD EPYC), summing to 88 s.", "BoltzTraP2, band interpolation and Boltzmann transport (8 atoms, 8 bands, 517 irreducible k-points): 7 s on 4 vCPUs (AMD EPYC).", "Together these used 27 vCPU-minutes."]}}